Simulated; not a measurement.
{"series": "A free film of a compound in the phase tetragonal (P4₂/nmc) with (112) faces, 8 layers of cations thick, at its crystal's own lattice, with 1 × (O added as a peroxide) on each face of the cell", "what_changes": "the compound", "about": "These values are gathered from the members' own records, and the series may have further members that aren't given here. A pair of members is compared in the methods that have both. The methods disagree on it if two put it in opposite orders, each by more than any stated margin, and it's otherwise too close to tell if one is within that margin. Signs are counted likewise. A percentage is null where the mean size is within the margin. Agreement between methods doesn't show that they're right.", "quantities": [{"quantity": "the mean surface energy of its two faces, against free O2 at 0 K, in J/m²", "methods_and_checks": ["Single points, in VASP unless another code is named, on r²SCAN+rVV10 structures that the learned potential PET-MAD searched, at 0 K with static nuclei. One-shot HSE06 is HSE06's energy and levels on r²SCAN+rVV10's orbitals, without self-consistency. It hasn't been checked against measurements. A search with twice the effort, from another seed, found a lower form, by over 0.02 J/m², in 3 of 34 films with an ending or moved ions that keep their phase. The largest gain was 0.09 J/m², or 8% of their mean surface energy. The records give the forms so found, but a film with no such start may have missed as much."], "members": [{"member": "HfO2", "note": "A film that we count as having left this phase is 0.02 J/m² lower in r²SCAN+rVV10. The bare film that its change counts from is only metastable, 0.30 J/m² over one that has left the phase, in r²SCAN+rVV10.", "r²SCAN+rVV10": 1.765, "r²SCAN": 1.549, "PBEsol": 1.398, "LDA": 1.525, "one-shot HSE06": 1.477, "HSE06": 1.474}, {"member": "ZrO2", "note": "The bare film that its change counts from is only metastable, 0.11 J/m² over one that has left the phase, in r²SCAN+rVV10.", "r²SCAN+rVV10": 1.693, "r²SCAN": 1.496, "PBEsol": 1.344, "LDA": 1.466, "one-shot HSE06": 1.439, "HSE06": 1.435}, {"member": "Hf0.5Zr0.5O2", "r²SCAN+rVV10": 1.701, "r²SCAN": 1.491, "PBEsol": 1.349, "LDA": 1.482, "one-shot HSE06": 1.43, "HSE06": 1.425}], "agreement": {"margin": 0.02, "all methods": {"on_each_member's_sign": {"agree": 3, "disagree": 0}, "on_each_pair's_order": {"agree": 2, "disagree": 0, "too_close_to_tell": 1}}, "r²SCAN against r²SCAN+rVV10": {"on_each_member's_sign": {"agree": 3, "disagree": 0}, "on_each_pair's_order": {"agree": 2, "disagree": 0, "too_close_to_tell": 1}, "mean_difference": -0.208, "mean_absolute_difference_as_percent_of_the_mean_size": 12.1, "mean_absolute_difference_in_changes_between_members_as_percent_of_their_mean_size": 26.4}, "PBEsol against r²SCAN+rVV10": {"on_each_member's_sign": {"agree": 3, "disagree": 0}, "on_each_pair's_order": {"agree": 2, "disagree": 0, "too_close_to_tell": 1}, "mean_difference": -0.356, "mean_absolute_difference_as_percent_of_the_mean_size": 20.7, "mean_absolute_difference_in_changes_between_members_as_percent_of_their_mean_size": 25.0}, "LDA against r²SCAN+rVV10": {"on_each_member's_sign": {"agree": 3, "disagree": 0}, "on_each_pair's_order": {"agree": 2, "disagree": 0, "too_close_to_tell": 1}, "mean_difference": -0.229, "mean_absolute_difference_as_percent_of_the_mean_size": 13.3, "mean_absolute_difference_in_changes_between_members_as_percent_of_their_mean_size": 29.2}, "one-shot HSE06 against r²SCAN+rVV10": {"on_each_member's_sign": {"agree": 3, "disagree": 0}, "on_each_pair's_order": {"agree": 2, "disagree": 0, "too_close_to_tell": 1}, "mean_difference": -0.271, "mean_absolute_difference_as_percent_of_the_mean_size": 15.8, "mean_absolute_difference_in_changes_between_members_as_percent_of_their_mean_size": 47.2}, "HSE06 against r²SCAN+rVV10": {"on_each_member's_sign": {"agree": 3, "disagree": 0}, "on_each_pair's_order": {"agree": 2, "disagree": 0, "too_close_to_tell": 1}, "mean_difference": -0.275, "mean_absolute_difference_as_percent_of_the_mean_size": 16.0, "mean_absolute_difference_in_changes_between_members_as_percent_of_their_mean_size": 45.8}}}, {"quantity": "the film's energy over the compound's usual crystal, against free O2 at 0 K, in meV per cation", "methods_and_checks": ["Single points, in VASP unless another code is named, on r²SCAN+rVV10 structures that the learned potential PET-MAD searched, at 0 K with static nuclei. One-shot HSE06 is HSE06's energy and levels on r²SCAN+rVV10's orbitals, without self-consistency. It hasn't been checked against measurements. A search with twice the effort, from another seed, found a lower form, by over 0.02 J/m², in 3 of 34 films with an ending or moved ions that keep their phase. The largest gain was 0.09 J/m², or 8% of their mean surface energy. The records give the forms so found, but a film with no such start may have missed as much."], "members": [{"member": "HfO2", "note": "A film that we count as having left this phase is 0.02 J/m² lower in r²SCAN+rVV10. The bare film that its change counts from is only metastable, 0.30 J/m² over one that has left the phase, in r²SCAN+rVV10.", "r²SCAN+rVV10": 628.5, "r²SCAN": 586.9, "PBEsol": 531.4, "LDA": 547.2, "one-shot HSE06": 574.5, "HSE06": 572.8}, {"member": "ZrO2", "note": "The bare film that its change counts from is only metastable, 0.11 J/m² over one that has left the phase, in r²SCAN+rVV10.", "r²SCAN+rVV10": 549.3, "r²SCAN": 511.3, "PBEsol": 466.5, "LDA": 477.9, "one-shot HSE06": 511.9, "HSE06": 509.5}, {"member": "Hf0.5Zr0.5O2", "r²SCAN+rVV10": 581.6, "r²SCAN": 540.6, "PBEsol": 492.6, "LDA": 508.7, "one-shot HSE06": 535.1, "HSE06": 532.4}], "agreement": {"margin": 3.0, "all methods": {"on_each_member's_sign": {"agree": 3, "disagree": 0}, "on_each_pair's_order": {"agree": 3, "disagree": 0}}, "r²SCAN against r²SCAN+rVV10": {"on_each_member's_sign": {"agree": 3, "disagree": 0}, "on_each_pair's_order": {"agree": 3, "disagree": 0}, "mean_difference": -40.2, "mean_absolute_difference_as_percent_of_the_mean_size": 6.9, "mean_absolute_difference_in_changes_between_members_as_percent_of_their_mean_size": 4.5}, "PBEsol against r²SCAN+rVV10": {"on_each_member's_sign": {"agree": 3, "disagree": 0}, "on_each_pair's_order": {"agree": 3, "disagree": 0}, "mean_difference": -89.6, "mean_absolute_difference_as_percent_of_the_mean_size": 15.3, "mean_absolute_difference_in_changes_between_members_as_percent_of_their_mean_size": 18.1}, "LDA against r²SCAN+rVV10": {"on_each_member's_sign": {"agree": 3, "disagree": 0}, "on_each_pair's_order": {"agree": 3, "disagree": 0}, "mean_difference": -75.2, "mean_absolute_difference_as_percent_of_the_mean_size": 12.8, "mean_absolute_difference_in_changes_between_members_as_percent_of_their_mean_size": 12.5}, "one-shot HSE06 against r²SCAN+rVV10": {"on_each_member's_sign": {"agree": 3, "disagree": 0}, "on_each_pair's_order": {"agree": 3, "disagree": 0}, "mean_difference": -46.0, "mean_absolute_difference_as_percent_of_the_mean_size": 7.8, "mean_absolute_difference_in_changes_between_members_as_percent_of_their_mean_size": 21.0}, "HSE06 against r²SCAN+rVV10": {"on_each_member's_sign": {"agree": 3, "disagree": 0}, "on_each_pair's_order": {"agree": 3, "disagree": 0}, "mean_difference": -48.2, "mean_absolute_difference_as_percent_of_the_mean_size": 8.2, "mean_absolute_difference_in_changes_between_members_as_percent_of_their_mean_size": 20.1}}}, {"quantity": "the film's gap, in eV", "methods_and_checks": ["Single points, in VASP unless another code is named, on r²SCAN+rVV10 structures that the learned potential PET-MAD searched, at 0 K with static nuclei. One-shot HSE06 is HSE06's energy and levels on r²SCAN+rVV10's orbitals, without self-consistency. The crystals' ionisation energies in HSE06, one-shot or self-consistent, against 9 from photoemission on oxides and GaN: 7% off on average (our mark is 10%), and 3 are too large in size; the changes between them are 71% off (mark 50%), and 24 of 27 go the right way. This missed our marks. A search with twice the effort, from another seed, found a lower form, by over 0.02 J/m², in 3 of 34 films with an ending or moved ions that keep their phase. The largest gain was 0.09 J/m², or 8% of their mean surface energy. The records give the forms so found, but a film with no such start may have missed as much. One-shot gaps are wider than self-consistent ones by 10% in TiO2, 32% in CeO2, and within 5% of them in our other compounds that had both."], "members": [{"member": "HfO2", "note": "A film that we count as having left this phase is 0.02 J/m² lower in r²SCAN+rVV10. The bare film that its change counts from is only metastable, 0.30 J/m² over one that has left the phase, in r²SCAN+rVV10.", "r²SCAN+rVV10": 4.12, "one-shot HSE06": 5.61, "HSE06": 5.49}, {"member": "ZrO2", "note": "The bare film that its change counts from is only metastable, 0.11 J/m² over one that has left the phase, in r²SCAN+rVV10.", "r²SCAN+rVV10": 3.78, "one-shot HSE06": 5.19, "HSE06": 5.09}, {"member": "Hf0.5Zr0.5O2", "r²SCAN+rVV10": 3.98, "one-shot HSE06": 5.44, "HSE06": 5.34}], "agreement": {"margin": 0.05, "all methods": {"on_each_member's_sign": {"agree": 3, "disagree": 0}, "on_each_pair's_order": {"agree": 3, "disagree": 0}}, "one-shot HSE06 against r²SCAN+rVV10": {"on_each_member's_sign": {"agree": 3, "disagree": 0}, "on_each_pair's_order": {"agree": 3, "disagree": 0}, "mean_difference": 1.45, "mean_absolute_difference_as_percent_of_the_mean_size": 36.7, "mean_absolute_difference_in_changes_between_members_as_percent_of_their_mean_size": 23.5}, "HSE06 against r²SCAN+rVV10": {"on_each_member's_sign": {"agree": 3, "disagree": 0}, "on_each_pair's_order": {"agree": 3, "disagree": 0}, "mean_difference": 1.35, "mean_absolute_difference_as_percent_of_the_mean_size": 34.0, "mean_absolute_difference_in_changes_between_members_as_percent_of_their_mean_size": 17.6}}}, {"quantity": "the crystal's ionisation energy through the film's faces, as their mean, in eV", "methods_and_checks": ["Single points, in VASP unless another code is named, on r²SCAN+rVV10 structures that the learned potential PET-MAD searched, at 0 K with static nuclei. One-shot HSE06 is HSE06's energy and levels on r²SCAN+rVV10's orbitals, without self-consistency. The crystals' ionisation energies in HSE06, one-shot or self-consistent, against 9 from photoemission on oxides and GaN: 7% off on average (our mark is 10%), and 3 are too large in size; the changes between them are 71% off (mark 50%), and 24 of 27 go the right way. This missed our marks. A search with twice the effort, from another seed, found a lower form, by over 0.02 J/m², in 3 of 34 films with an ending or moved ions that keep their phase. The largest gain was 0.09 J/m², or 8% of their mean surface energy. The records give the forms so found, but a film with no such start may have missed as much. One-shot gaps are wider than self-consistent ones by 10% in TiO2, 32% in CeO2, and within 5% of them in our other compounds that had both."], "members": [{"member": "HfO2", "note": "A film that we count as having left this phase is 0.02 J/m² lower in r²SCAN+rVV10. The bare film that its change counts from is only metastable, 0.30 J/m² over one that has left the phase, in r²SCAN+rVV10.", "r²SCAN+rVV10": 7.6, "one-shot HSE06": 8.31, "HSE06": 8.32}, {"member": "ZrO2", "note": "The bare film that its change counts from is only metastable, 0.11 J/m² over one that has left the phase, in r²SCAN+rVV10.", "r²SCAN+rVV10": 7.46, "one-shot HSE06": 8.18, "HSE06": 8.17}, {"member": "Hf0.5Zr0.5O2", "r²SCAN+rVV10": 7.6, "one-shot HSE06": 8.3, "HSE06": 8.3}], "agreement": {"margin": 0.05, "all methods": {"on_each_member's_sign": {"agree": 3, "disagree": 0}, "on_each_pair's_order": {"agree": 2, "disagree": 0, "too_close_to_tell": 1}}, "one-shot HSE06 against r²SCAN+rVV10": {"on_each_member's_sign": {"agree": 3, "disagree": 0}, "on_each_pair's_order": {"agree": 2, "disagree": 0, "too_close_to_tell": 1}, "mean_difference": 0.71, "mean_absolute_difference_as_percent_of_the_mean_size": 9.4, "mean_absolute_difference_in_changes_between_members_as_percent_of_their_mean_size": 14.3}, "HSE06 against r²SCAN+rVV10": {"on_each_member's_sign": {"agree": 3, "disagree": 0}, "on_each_pair's_order": {"agree": 2, "disagree": 0, "too_close_to_tell": 1}, "mean_difference": 0.71, "mean_absolute_difference_as_percent_of_the_mean_size": 9.4, "mean_absolute_difference_in_changes_between_members_as_percent_of_their_mean_size": 14.3}}}, {"quantity": "the energy of the change from the bare film, against free O2 at 0 K, in eV for each (O added as a peroxide)", "methods_and_checks": ["Single points, in VASP unless another code is named, on r²SCAN+rVV10 structures that the learned potential PET-MAD searched, at 0 K with static nuclei. One-shot HSE06 is HSE06's energy and levels on r²SCAN+rVV10's orbitals, without self-consistency. It hasn't been checked against measurements. A search with twice the effort, from another seed, found a lower form, by over 0.02 J/m², in 3 of 34 films with an ending or moved ions that keep their phase. The largest gain was 0.09 J/m², or 8% of their mean surface energy. The records give the forms so found, but a film with no such start may have missed as much."], "members": [{"member": "HfO2", "note": "A film that we count as having left this phase is 0.02 J/m² lower in r²SCAN+rVV10. The bare film that its change counts from is only metastable, 0.30 J/m² over one that has left the phase, in r²SCAN+rVV10.", "r²SCAN+rVV10": -0.732, "r²SCAN": -0.648, "PBEsol": -0.694, "LDA": -0.88, "one-shot HSE06": -0.491, "HSE06": -0.485}, {"member": "ZrO2", "note": "The bare film that its change counts from is only metastable, 0.11 J/m² over one that has left the phase, in r²SCAN+rVV10.", "r²SCAN+rVV10": -0.498, "r²SCAN": -0.37, "PBEsol": -0.51, "LDA": -0.854, "one-shot HSE06": -0.216, "HSE06": -0.229}], "agreement": {"margin": 0.03, "all methods": {"on_each_member's_sign": {"agree": 2, "disagree": 0}, "on_each_pair's_order": {"agree": 0, "disagree": 0, "too_close_to_tell": 1}}, "r²SCAN against r²SCAN+rVV10": {"on_each_member's_sign": {"agree": 2, "disagree": 0}, "on_each_pair's_order": {"agree": 1, "disagree": 0}, "mean_difference": 0.106, "mean_absolute_difference_as_percent_of_the_mean_size": 17.2, "mean_absolute_difference_in_changes_between_members_as_percent_of_their_mean_size": 18.8}, "PBEsol against r²SCAN+rVV10": {"on_each_member's_sign": {"agree": 2, "disagree": 0}, "on_each_pair's_order": {"agree": 1, "disagree": 0}, "mean_difference": 0.013, "mean_absolute_difference_as_percent_of_the_mean_size": 4.1, "mean_absolute_difference_in_changes_between_members_as_percent_of_their_mean_size": 21.4}, "LDA against r²SCAN+rVV10": {"on_each_member's_sign": {"agree": 2, "disagree": 0}, "on_each_pair's_order": {"agree": 0, "disagree": 0, "too_close_to_tell": 1}, "mean_difference": -0.252, "mean_absolute_difference_as_percent_of_the_mean_size": 41.0, "mean_absolute_difference_in_changes_between_members_as_percent_of_their_mean_size": 88.9}, "one-shot HSE06 against r²SCAN+rVV10": {"on_each_member's_sign": {"agree": 2, "disagree": 0}, "on_each_pair's_order": {"agree": 1, "disagree": 0}, "mean_difference": 0.262, "mean_absolute_difference_as_percent_of_the_mean_size": 42.5, "mean_absolute_difference_in_changes_between_members_as_percent_of_their_mean_size": 17.5}, "HSE06 against r²SCAN+rVV10": {"on_each_member's_sign": {"agree": 2, "disagree": 0}, "on_each_pair's_order": {"agree": 1, "disagree": 0}, "mean_difference": 0.258, "mean_absolute_difference_as_percent_of_the_mean_size": 42.0, "mean_absolute_difference_in_changes_between_members_as_percent_of_their_mean_size": 9.4}}}, {"quantity": "the mean surface stress, in N/m", "methods_and_checks": ["Single points, in VASP unless another code is named, on r²SCAN+rVV10 structures that the learned potential PET-MAD searched, at 0 K with static nuclei. One-shot HSE06 is HSE06's energy and levels on r²SCAN+rVV10's orbitals, without self-consistency. It hasn't been checked against measurements. A search with twice the effort, from another seed, found a lower form, by over 0.02 J/m², in 3 of 34 films with an ending or moved ions that keep their phase. The largest gain was 0.09 J/m², or 8% of their mean surface energy. The records give the forms so found, but a film with no such start may have missed as much."], "members": [{"member": "HfO2", "note": "A film that we count as having left this phase is 0.02 J/m² lower in r²SCAN+rVV10. The bare film that its change counts from is only metastable, 0.30 J/m² over one that has left the phase, in r²SCAN+rVV10.", "r²SCAN+rVV10": 2.94}, {"member": "ZrO2", "note": "The bare film that its change counts from is only metastable, 0.11 J/m² over one that has left the phase, in r²SCAN+rVV10.", "r²SCAN+rVV10": 2.42}, {"member": "Hf0.5Zr0.5O2", "r²SCAN+rVV10": 2.92}]}]}